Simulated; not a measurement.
{"formula": "Y5SbTe5", "space_group": "C2/m", "property": "Bader charges", "method": {"name": "r²SCAN+rVV10, with Bader's analysis of the density", "program": "our DFT code", "known_error": "In our tests on over 100 crystals, our DFT code's and VASP's mean charges of an element differed by 0.01 e in the median, and by about 0.3 e at most, in perchlorates, where our DFT code's match a calculation with all the electrons."}, "notes": ["Sites are numbered by element in the order of the structure's list, and are given only where an element's atoms differ by 0.05 e or more.", "A Bader charge is not an oxidation state: in a salt it's usually smaller, and in an alloy it also counts how the atoms share the space.", "Our own script averages the atoms' charges, and gives any maximum of the density on a bond between two like atoms of a non-metal or metalloid to those atoms.", "Electrons between the atoms, as in an electride, count as an atom's unless the density has a maximum there.", "The values leave out spin–orbit coupling."], "values": {"mean_charges_e": {"Y": 1.75, "Sb": -1.88, "Te": -1.37}, "charges_of_unlike_sites_e": {"Te1": -1.3, "Te2": -1.39, "Te3": -1.39}, "mean_basin_volumes_Å3": {"Y": 16.7, "Sb": 41.9, "Te": 43.8}}, "structure": {"cell": {"a": 13.679, "b": 6.145, "c": 8.643, "beta": 108.38}, "sites": [["Y", "2a", 0, 0, 0], ["Y", "4i", 0.3368, 0, 0.1689], ["Y", "4i", 0.3374, 0, 0.6684], ["Sb", "2b", 0, 0.5, 0], ["Te", "2d", 0, 0.5, 0.5], ["Te", "4i", 0.1648, 0, 0.3372], ["Te", "4i", 0.1658, 0, 0.8289]], "relaxed_in": "r²SCAN+rVV10", "starting_structure": "a calculated one from the Alexandria database"}, "ground_state": {"method": "r²SCAN+rVV10", "program": "our DFT code", "energy_above_hull_meV_per_atom": 0, "magnetic_order": "none"}, "run_times": {"this_property": ["Our DFT code, r²SCAN+rVV10 single point with Bader charges (11 atoms, 288 k-points): 19 s on 16 vCPUs (AMD EPYC)."]}}